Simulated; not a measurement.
{"formula": "Rb2AgCaF6", "space_group": "P4/mmm", "property": "magnetic ground state among collinear orders", "method": {"name": "r²SCAN", "program": "dft", "known_error": "On oxides and halides that come out as metals without a U in our tests, it told rightly whether a magnet has a net moment or is an antiferromagnet in 25 of 44, and gave moments to 32 of 38 that have no magnetic order. Its competing phases and elements may have used any of our builds. Put on one zero, their energies agreed within 0.13 meV per atom in nine of ten, but about one magnetic run in fifty ended in another state."}, "notes": ["The moments are spins alone, and a site's is that within a sphere whose radius is about 0.4 of its atom's shortest bond.", "A label such as F2 counts that element's sites, in the structure's order.", "Without a U, r²SCAN can turn an insulating oxide or halide with moments into a metal.", "r²SCAN can give a metal moments that are too large, or that the real one lacks, and can choose the wrong order."], "caution": "Some of these results are doubtful; see the notes after them.", "values": {"magnetic_order": "antiferromagnetic", "kind_of_order_is_decided_in_this_method": false, "net_moment_μB_per_formula_unit": 0.0, "site_moments_μB": {"Ag": [0.54, -0.54], "F2": [0.11, -0.11], "F3": [0.08, -0.08]}, "list_of_orders": [{"order": "spins opposed in 1/4 of the Ag–Ag pairs at 4.43 Å and none at 8.75 Å", "energy_meV_per_magnetic_atom": -3.1}, {"order": "the ground state's order (spins opposed in none of the Ag–Ag pairs at 4.43 Å and all at 8.75 Å)", "energy_meV_per_magnetic_atom": -2.2}, {"order": "parallel spins", "energy_meV_per_magnetic_atom": 0}, {"order": "spins opposed in none of the Ag–Ag pairs at 4.43 Å and half at 8.75 Å", "energy_meV_per_magnetic_atom": 0.4}, {"order": "spins opposed in all of the Ag–Ag pairs at 4.43 Å and none at 8.75 Å (0.2 μB on Ag)", "energy_meV_per_magnetic_atom": 53}]}, "structure": {"cell": {"a": 4.428, "c": 8.747}, "sites": [["Rb", "2g", 0, 0, 0.2388], ["Ag", "1c", 0.5, 0.5, 0], ["Ca", "1d", 0.5, 0.5, 0.5], ["F", "2e", 0, 0.5, 0.5], ["F", "2f", 0, 0.5, 0], ["F", "2h", 0.5, 0.5, 0.245]], "relaxed_in": "r²SCAN", "starting_structure": "a calculated one from the Alexandria database"}, "ground_state": {"method": "r²SCAN", "program": "dft", "energy_above_hull_meV_per_atom": 16}, "notes_on_the_results": {"notes": ["By their coarse meshes of k-points, the list's energies can be several meV off.", "The magnetic order is undecided, since the lowest states are too close to rank with confidence. One of them has a net moment of 0.9 μB per formula unit, and the values are for another. Spins are parallel out to 6.26 Å, and opposed in all of the Ag–Ag pairs at 8.75 Å and in none at 8.86 Å. The spins form alternating (001) layers, 8.7 Å apart. The pairs that F bridges at over 140° are Ag–F–Ag at 4.43 Å (180°), all parallel.", "This is the lowest state found from nine collinear starts. The list's distances and energies, per Ag, are from rougher runs with fewer k-points, on the structure relaxed from parallel spins. With the full k-points, and relaxed only where that promised a gain, this state lies 0.4 meV per Ag below parallel spins. Relaxing this order promised next to no gain, so its structure is the one to which the parallel start relaxed. The order that is lowest in the list ends 1.5 meV per Ag above this one. The list leaves out further states, from +29 up."]}}